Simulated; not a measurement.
{"formula": "C14H14N4O6", "space_group": "P-1", "property": "electric field gradients and quadrupole couplings", "method": {"name": "r²SCAN+rVV10", "program": "dft", "known_error": "In our tests on 74 crystals, 83 quadrupole couplings of various elements lay typically 10% from the measured ones, and within 25% four times in five, though small ones can be far off."}, "notes": ["The gradients are for atoms at rest. Vzz is the tensor's principal value of largest size. A coupling is the size of eQVzz/h, for the isotope's tabulated quadrupole moment Q (Stone, IAEA, INDC(NDS)-0833, 2021). A site's number counts its element's sites in the structure's order.", "Our tests had no ²H, and no ¹⁴N in a molecule. Where water or a CH₃, NH₃ or NH₄ group turns, a measured coupling is an average, and can be far smaller.", "The remaining notes are on the crystal's structure and ground state.", "In a crystal of molecules, the gap in r²SCAN+rVV10 was typically 35 to 45% narrower than by G₀W₀ in our tests."], "caution": "Some of these results are doubtful; see the notes after them.", "values": {"sites": {"C1": {"Vzz_1e21_V_per_m2": -3.21, "asymmetry": 0.9}, "C2": {"Vzz_1e21_V_per_m2": 3.62, "asymmetry": 0.31}, "C3": {"Vzz_1e21_V_per_m2": -3.25, "asymmetry": 0.96}, "C4": {"Vzz_1e21_V_per_m2": 3.38, "asymmetry": 0.23}, "C5": {"Vzz_1e21_V_per_m2": 3.48, "asymmetry": 0.31}, "C6": {"Vzz_1e21_V_per_m2": 3.45, "asymmetry": 0.21}, "C7": {"Vzz_1e21_V_per_m2": 3.76, "asymmetry": 0.29}, "H1": {"Vzz_1e21_V_per_m2": 2.81, "asymmetry": 0.06, "isotope": "2H", "quadrupole_coupling_size_MHz": 0.195, "highest_NQR_line_MHz": 0.149}, "H2": {"Vzz_1e21_V_per_m2": 2.69, "asymmetry": 0.09, "isotope": "2H", "quadrupole_coupling_size_MHz": 0.186, "highest_NQR_line_MHz": 0.144}, "H3": {"Vzz_1e21_V_per_m2": 2.79, "asymmetry": 0.07, "isotope": "2H", "quadrupole_coupling_size_MHz": 0.193, "highest_NQR_line_MHz": 0.148}, "H4": {"Vzz_1e21_V_per_m2": 0.86, "asymmetry": 0.3, "isotope": "2H", "quadrupole_coupling_size_MHz": 0.06, "highest_NQR_line_MHz": 0.049}, "H5": {"Vzz_1e21_V_per_m2": 2.83, "asymmetry": 0.04, "isotope": "2H", "quadrupole_coupling_size_MHz": 0.195, "highest_NQR_line_MHz": 0.148}, "H6": {"Vzz_1e21_V_per_m2": 3.11, "asymmetry": 0.17, "isotope": "2H", "quadrupole_coupling_size_MHz": 0.215, "highest_NQR_line_MHz": 0.17}, "H7": {"Vzz_1e21_V_per_m2": 2.86, "asymmetry": 0.19, "isotope": "2H", "quadrupole_coupling_size_MHz": 0.197, "highest_NQR_line_MHz": 0.157}, "O1": {"Vzz_1e21_V_per_m2": -11.0, "asymmetry": 0.73, "isotope": "17O", "quadrupole_coupling_size_MHz": 6.79, "highest_NQR_line_MHz": 1.88}, "O2": {"Vzz_1e21_V_per_m2": -14.0, "asymmetry": 0.38, "isotope": "17O", "quadrupole_coupling_size_MHz": 8.64, "highest_NQR_line_MHz": 2.52}, "O3": {"Vzz_1e21_V_per_m2": -14.1, "asymmetry": 0.33, "isotope": "17O", "quadrupole_coupling_size_MHz": 8.73, "highest_NQR_line_MHz": 2.56}, "N1": {"Vzz_1e21_V_per_m2": -3.83, "asymmetry": 0.17, "Vzz_axis": "towards a neighbouring H", "isotope": "14N", "quadrupole_coupling_size_MHz": 1.89, "highest_NQR_line_MHz": 1.5}, "N2": {"Vzz_1e21_V_per_m2": -5.56, "asymmetry": 0.42, "Vzz_axis": "at 89° to the line to its nearest atom, an H", "isotope": "14N", "quadrupole_coupling_size_MHz": 2.75, "highest_NQR_line_MHz": 2.35}}}, "structure": {"cell": {"a": 3.597, "b": 7.402, "c": 12.347, "alpha": 86.08, "beta": 88.9, "gamma": 82.75}, "sites": [["C", "2i", -0.003, 0.3657, 0.2245], ["C", "2i", 0.0692, 0.7078, 0.289], ["C", "2i", 0.0693, 0.423, 0.6421], ["C", "2i", 0.1293, 0.4918, 0.1506], ["C", "2i", 0.1674, 0.6653, 0.1832], ["C", "2i", 0.2995, 0.8041, 0.1014], ["C", "2i", 0.4503, 0.9301, 0.5467], ["H", "2i", 0.0385, 0.7714, 0.7947], ["H", "2i", 0.0951, 0.8387, 0.3201], ["H", "2i", 0.1665, 0.3952, 0.5608], ["H", "2i", 0.2006, 0.6887, 0.6122], ["H", "2i", 0.2065, 0.4542, 0.0693], ["H", "2i", 0.4334, 0.9665, 0.2211], ["H", "2i", 0.4925, 0.9514, 0.913], ["O", "2i", 0.3115, 0.7923, 0.517], ["O", "2i", 0.2962, 0.777, 0.0035], ["O", "2i", 0.4895, 0.0405, 0.3576], ["N", "2i", 0.099, 0.5891, 0.6747], ["N", "2i", 0.4112, 0.9518, 0.1401]], "relaxed_in": "r²SCAN+rVV10", "starting_structure": "a measured one from the Crystallography Open Database"}, "ground_state": {"method": "r²SCAN+rVV10", "program": "dft", "energy_above_hull_meV_per_atom": 183, "magnetic_order": "none"}, "notes_on_the_results": {"notes": ["By Löwdin's projections, N1's p orbital along the axis of Vzz holds 1.40 electrons, and the two across it 1.24 each on average; N2's p orbital along the axis of Vzz holds 1.61 electrons, and the two across it 1.31 each on average. These counts move charge from anions to cations, so they compare only between sites with like neighbours, and to about 0.03 electron. In our tests such counts followed large changes of a gradient, but not always those of about 10%.", "Where the asymmetry is near 1, Vzz's sign and axis say little.", "The remaining notes are on the crystal's structure and ground state.", "Its volume ends 6% smaller than in the measured structure from which it began. The calculation leaves out thermal and zero-point expansion."]}, "run_times": {"this_property": ["r²SCAN+rVV10 single point with electric field gradients (38 atoms, 128 k-points): 17 s on 16 vCPUs (Intel Xeon).", "r²SCAN+rVV10 single point (38 atoms, 128 k-points): 22 s on 16 vCPUs (Intel Xeon).", "Together these used 10 vCPU-minutes."]}}